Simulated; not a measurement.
{"step": "H2O2* → OOH* + H*", "covered_by": "(MeCp)*, 3 in the cell, or 1.9 a nm²", "abbreviations": {"MeCp": "methylcyclopentadienyl, C6H7"}, "face": "Ir(111)", "about": "Part of a network of reactions for the thermal atomic layer deposition of Ir on itself. The slab was cut from the crystal at rev-vdW-DF2's lattice (a = 3.859 Å), and is 11.1 Å thick, with its lowest 67% of atoms held. In rev-vdW-DF2's tests of this slab with Cl, CO and an adatom, a finer k-mesh than the energies' moved an energy of adsorption by up to 0.02 eV (1.0%), a wider cell (where the site was the same) by 0.05 eV (2.3%), and more held layers by 0.06 eV (2.9%), where the percentages are of those energies' mean size.", "method": "Plane-wave PAW DFT in our DFT code. rev-vdW-DF2 made the structures and vibrations, from starts that learned potentials proposed, and r²SCAN+rVV10, optB88-vdW and RPBE are single points on those structures. optB88-vdW is close kin to rev-vdW-DF2, so their agreement shows little. RPBE has no dispersion, so it binds large fragments too weakly, to the slab and to each other. A star marks what is adsorbed. Energies are electronic, with no zero-point energy unless they say so. PET-MAD ran with D3 dispersion. The slab is Ir150, with its lowest 100 atoms held, in a cell of 1.61 nm² by 27.5 Å, with a dipole correction. Its k-mesh is 2×2 shifted for structures and 3×3 shifted for energies, which are extrapolated from a Gaussian smearing of 0.2 eV. Each energy had a search for lower electronic states. rev-vdW-DF2's also tested for a magnet, and the other methods have spin only where it found one. In a bond or a structure the slab's atoms are marked (s) and the layer's (l), and z is from the slab's highest atom under the layer alone. Atoms count as bonded within 1.22 times the sum of their covalent radii plus 0.1 Å, and hollows of different stacking aren't told apart. Wavenumbers are with the slab held still, so by the reduced mass the stretch of a bond to one of its atoms is too low, by up to about half where that atom is much the lighter. The layer is held still too, so the stretch of a heavy atom's bond to one of its light atoms can be several times too low. The layer's copies are spectators, and whatever the equation names is added to them. Every structure has that same count, which stay whole on the slab but are arranged anew, and its energy is taken against the layer alone, as its own search arranged it, which needn't be the lowest way. What is added can squeeze the spectators into the rest of a small cell, which can cost more than on a wide face at this coverage. Only a metal atom that is added, bare or in a complex, may bond to spectators, and not if one of its ligands is their like. Any other bond to one counts as another species, and so as another step. Whether such a layer would form, or last at a process's temperature, isn't tested here. Each reactant and product is at its lowest found, in a cell of its own with the whole layer.", "the_layer_alone_in_rev-vdW-DF2": {"copies_by_their_bonds": {"C to 1 Ir (×5)": 3}}, "search": "The learned potential PET-MAD began 18 scans and 40 guesses with the bonds half made, tried tops in 64 further arrangements of the spectators, and refined the lowest. DFT tried 3 of its lowest paths, and a lower one may exist. Moves between sites, of the spectators too, are taken to be faster than the step.", "known_errors": ["Against 15 barriers of small molecules on Ru, Rh, Ir and NiAl, derived from measurements (three are those of functionals that match molecular beams, one of them RPBE), the mean absolute error was 0.41 eV (46% of the mean size) in rev-vdW-DF2, 0.50 (55%) in r²SCAN+rVV10, 0.35 (39%) in optB88-vdW and 0.16 (18%) in RPBE. On average rev-vdW-DF2 put the 7 from the gas 0.56 eV (77%) too low, the 5 splittings on the surface 0.29 eV (31%) too low and the 3 recombinations 0.28 eV (22%) too high. In rev-vdW-DF2, 29 differences between them of over 0.2 eV (0.87 on average) were 58% off, and 86% had the right sign. So rev-vdW-DF2 missed our pass mark (0.2 eV and 25%, with differences under 50% off and 85% right in sign). RPBE met it. Trends between faces are barely tested. No measured case had a halogen, a precursor or a large ligand, or was on Mo or a silicide.", "That check is of clean faces. Among spectators only two values were checked, water's binding among O on Ru and CO's barrier to burning among O on Rh (with 0.44 of a layer, against the measured 0.5), and the mean absolute error was 0.18 eV (20% of the mean size) in rev-vdW-DF2, 0.33 (37%) in r²SCAN+rVV10, 0.18 (21%) in optB88-vdW and 0.27 (30%) in RPBE. These are too few for a pass.", "A lower arrangement may exist. A fragment that is no step's reactant has seldom had such a start.", "Of 161 random states and tops on covered faces, a search twice as long from another seed found one lower by over 0.1 eV for 29 (18%), by 1.12 eV at most, and only a higher one for 25. It found one for 1 of the 2 that had none.", "In 14 random cases with no spin in the narrower cells, VASP's r²SCAN+rVV10 gave the saddles' heights over their two ends within 0.008 eV of this program's on average (1.0% of their mean size), and 0.04 eV at worst."], "outcome": "The top is a saddle that was converged on DFT's forces, with a negative curvature along its mode. DFT relaxations from its two sides gave the structures before and after it. Those could stop at 0.05 eV/Å, so either may be a shelf and no true minimum.", "top_above_the_reactants_eV": {"covered": {"rev-vdW-DF2": 0.4, "r²SCAN+rVV10": 0.45, "optB88-vdW": 0.43, "RPBE": 0.48, "range": "0.08 eV, 18% of their mean size (0.05 eV without RPBE)"}, "clean": {"rev-vdW-DF2": 0.55, "r²SCAN+rVV10": 0.63, "optB88-vdW": 0.58, "RPBE": 0.63}}, "top_above_the_free_molecule_eV": {"covered": {"rev-vdW-DF2": -0.29, "r²SCAN+rVV10": -0.39, "optB88-vdW": -0.3, "RPBE": 0.5, "range": "0.89 eV, 241% of their mean size (0.10 eV without RPBE)", "signs": "differ, but only by RPBE's"}, "clean": {"rev-vdW-DF2": -0.11, "r²SCAN+rVV10": -0.22, "optB88-vdW": -0.09, "RPBE": 0.55}}, "top_above_the_products_eV": {"covered": {"rev-vdW-DF2": 0.67, "r²SCAN+rVV10": 0.78, "optB88-vdW": 0.7, "RPBE": 0.56, "range": "0.22 eV, 32% of their mean size (0.11 eV without RPBE)"}}, "reaction_energy_eV": {"covered": {"rev-vdW-DF2": -0.26, "r²SCAN+rVV10": -0.33, "optB88-vdW": -0.27, "RPBE": -0.08, "range": "0.25 eV, 106% of their mean size (0.07 eV without RPBE)", "signs": "agree"}}, "rise_of_the_top_from_the_clean_face_eV": {"rev-vdW-DF2": -0.18, "r²SCAN+rVV10": -0.18, "optB88-vdW": -0.22, "RPBE": -0.06, "range": "0.16 eV, 100% of their mean size (0.04 eV without RPBE)", "signs": "agree"}, "rates": {"about": "By transition-state theory, at kT/h over the highest in free energy of the top and the two sides, with no tunnelling, diffusion or count of equivalent paths. Where two fragments meet, a constant is per site, and is to be multiplied by both coverages. The adsorbate's atoms vibrate harmonically on a rigid slab, with imaginary modes and those under 50 cm⁻¹ raised to that, which understates the entropy of what is loosely bound. They leave out the layer's own vibrations and the entropy of its arrangements.", "°C": [200, 300, 400], "forward": {"rev-vdW-DF2_zero_point_change_to_the_top_eV": -0.18, "rev-vdW-DF2_prefactor_over_the_top_at_300_°C_per_s": "2.3e+12", "log10_rate_constant_per_s": {"rev-vdW-DF2": [9.9, 10.4, 10.7], "r²SCAN+rVV10": [9.4, 10.0, 10.4], "optB88-vdW": [9.7, 10.2, 10.5], "RPBE": [9.1, 9.7, 10.1], "range": [0.8, 0.7, 0.6], "range_without_RPBE": [0.5, 0.4, 0.3]}}, "backward": {"rev-vdW-DF2_zero_point_change_to_the_top_eV": -0.07, "rev-vdW-DF2_prefactor_over_the_top_at_300_°C_per_s": "5.4e+12", "log10_rate_constant_per_s": {"rev-vdW-DF2": [6.4, 7.5, 8.3], "r²SCAN+rVV10": [5.2, 6.6, 7.5], "optB88-vdW": [6.0, 7.2, 8.1], "RPBE": [7.5, 8.5, 9.1], "range": [2.3, 1.9, 1.6], "range_without_RPBE": [1.2, 0.9, 0.8]}}, "from_the_gas": {"about": "Of an ideal gas that is trapped at every collision, and then either leaves or takes this step, on 15 sites a nm². It assumes a free way to where the path begins, which may be a ready hole in the layer, so the real chance may be orders of magnitude lower.", "collisions_per_site_and_s_at_10_Pa": [14000.0, 13000.0, 12000.0], "log10_chance_per_collision_if_the_way_in_is_free": {"rev-vdW-DF2": [0.0, -0.2, -0.4], "r²SCAN+rVV10": [0.0, 0.0, -0.1], "optB88-vdW": [0.0, -0.1, -0.3], "RPBE": [-7.4, -6.6, -6.0], "range": [7.4, 6.6, 5.9], "range_without_RPBE": [0.0, 0.2, 0.3]}}}, "in_rev-vdW-DF2": {"apart": {"H2O2*": "O to 1 Ir", "H*": "H to 1 Ir", "OOH*": "O to 1 Ir"}, "along_the_path": {"before": {"eV_against_the_top_on_the_structures_mesh": -0.41, "parting_O1–H2_Å": 0.99, "bonded": "O to 1 Ir"}, "top": {"eV_against_the_top_on_the_structures_mesh": 0.0, "parting_O1–H2_Å": 1.37, "bonded": "O to 1 Ir; H to 1 Ir"}, "after": {"eV_against_the_top_on_the_structures_mesh": -0.55, "parting_O1–H2_Å": 2.77, "bonded": "O to 1 Ir; H to 1 Ir"}}, "at_the_top": {"bonds_to_the_slab_Å": {"O1–Ir(s)": [2.13], "H2–Ir(s)": [1.8]}, "own_bonds_Å": {"O1–O3": 1.48, "O3–H4": 1.0}, "bader_charge_e": -0.29, "bader_charges_e": {"O1": -0.46, "H2": 0.23, "O3": -0.58, "H4": 0.51}, "work_function_eV": {"the_layer_alone": 4.01, "with_it": 4.25}, "wavenumbers_cm-1": "1045i 95 120 226 259 303 383 705 795 1093 1330 3139", "to_the_nearest_spectators_Å": ["O1–H(l) 2.70", "O3–H(l) 2.77", "H4–H(l) 2.93"], "structure_Å": "O1 0.00 0.00 1.92; H2 -1.26 -0.06 1.38; O3 0.34 -1.22 2.68; H4 0.43 -1.88 1.93; Ir(s) 0.49 -0.07 -0.15; Ir(s) -2.24 -0.06 -0.13; H(l) 2.42 1.12 2.37; H(l) -2.18 -2.36 2.40; H(l) 2.09 -4.23 2.49"}}, "notes": ["Some of the clean face's values are from a cell of another width."], "doubts": ["The barrier to getting through the layer from the gas has no estimate here, and may be what limits this step.", "Some of these results are doubtful; see the notes after them."], "notes_on_the_results": {"doubts": ["In rev-vdW-DF2 2 of 4 starts of OOH* didn't stay as they were. The lowest of those became OH* + O*, 2.37 eV below the given state, which may be short-lived."]}, "run_times": ["a search for a fragment's layers with the learned potential PET-MAD (241 atoms): 2,875 s on 16 vCPUs (AMD EPYC).", "anneals by molecular dynamics, and relaxations with a learned potential, and not DFT (189 atoms): 151 s on one shared H100.", "relaxations with a learned potential, and not DFT (189 atoms): 2 s on one shared H100.", "rev-vdW-DF2 relaxation of a slab in our DFT code, 4 runs (189 atoms): 233 to 504 s each on 16 vCPUs (AMD EPYC).", "a run of our DFT code that needed more memory, 3 runs (189 to 193 atoms): 253 to 488 s each on 16 vCPUs (AMD EPYC, Intel Xeon).", "rev-vdW-DF2 single point on a slab in our DFT code, with a search for lower electronic states, 3 runs (189 to 193 atoms): 839 to 1,084 s each on 32 vCPUs (AMD EPYC).", "a search for a fragment's poses with the learned potential PET-MAD (154 atoms): 381 s on 16 vCPUs (AMD EPYC).", "a search for a step's saddles with the learned potential PET-MAD, 2 runs (154 to 193 atoms): 1,653 to 3,371 s each on 16 vCPUs (AMD EPYC, Intel Xeon).", "a search for a fragment's poses among spectators with the learned potential PET-MAD (193 atoms): 987 s on 16 vCPUs (Intel Xeon).", "rev-vdW-DF2 search for a saddle and its ends in our DFT code, with the learned potential PET-MAD choosing the steps (193 atoms): 2,389 s on 16 vCPUs (AMD EPYC).", "r²SCAN+rVV10 single point on a slab in our DFT code, with a search for lower electronic states, 2 runs (189 to 193 atoms): 792 to 962 s each on 16 vCPUs (AMD EPYC, Intel Xeon).", "optB88-vdW single point on a slab in our DFT code, with a search for lower electronic states, 2 runs (189 to 193 atoms): 238 to 486 s each on 16 vCPUs (AMD EPYC, Intel Xeon).", "RPBE single point on a slab in our DFT code, with a search for lower electronic states, 2 runs (189 to 193 atoms): 256 to 335 s each on 16 vCPUs (AMD EPYC, Intel Xeon).", "rev-vdW-DF2 single point on a slab in our DFT code, with a search for lower electronic states (189 atoms): 169 s on 16 vCPUs (AMD EPYC).", "rev-vdW-DF2 force constants of an adsorbate by finite differences in our DFT code (193 atoms): 2,570 s on 16 vCPUs (Intel Xeon)."]}